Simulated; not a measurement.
{"formula": "RbZn2(BO3)Cl2", "space_group": "R32", "property": "lattice thermal conductivity", "of": {"temperature_K": 600}, "method": {"name": "the phonons' Boltzmann equation with three-phonon, four-phonon and isotope scattering, and wave-like tunnelling between branches, on forces from r²SCAN", "program": "The DFT code, phono3py 4.13 and FourPhonon 1.3, with our own scripts for the force constants", "known_error": "In our tests near 300 K, some in PBEsol, crystals that were too anharmonic for this method or had imaginary modes came out at 0.3 to 4 times the measured value."}, "notes": ["The crystal is taken as perfectly ordered, and any mixing of its elements on one kind of site, as in a solid solution, would usually lower the conductivity, and greatly if their masses differ widely.", "Wavevectors q are in the reciprocal axes of the conventional cell.", "The remaining notes are on the crystal's structure and ground state.", "The gap in r²SCAN is typically 20 to 30% too narrow, by our tests."], "caution": "Some of these results are doubtful; see the notes after them.", "structure": {"cell": {"a": 4.972, "c": 27.379}, "sites": [["Rb", "3a", 0, 0, 0], ["Zn", "6c", 0, 0, 0.1926], ["B", "3b", 0, 0, 0.5], ["O", "9e", 0.7236, 0, 0.5], ["Cl", "6c", 0, 0, 0.275]], "relaxed_in": "r²SCAN", "starting_structure": "a calculated one from the Open Quantum Materials Database"}, "values": {"conductivity_W_per_m_K": null}, "ground_state": {"method": "r²SCAN", "program": "dft", "energy_above_hull_meV_per_atom": 0, "magnetic_order": "none"}, "notes_on_the_results": {"notes": ["The conductivity isn't settled, since the calculation gives its phonons a mean width of 12.7% of their frequencies, which is too wide for the method, whose limit is 8%. That width may be the method's error, since the crystal has stiff bonds, with phonons up to 1333 cm⁻¹, and where such bonds swing, as in a molecular ion, this method can overstate four-phonon scattering. Without four-phonon scattering, whose calculated rates are unsure once they are so high, the mean width would be 5.3%. The fitted force constants give no imaginary phonon.", "The solution itself came to 0.60 W/(m K), as a mean over directions. That and the figures below may be far off, and count as no values. In our tests, crystals that were too anharmonic mostly came out at 0.4 to 0.9 times their measured conductivities, but CuI at 4 times. The force constants were fitted to the forces in 158 randomly displaced supercells, with Born charges found by perturbation theory with r²SCAN.", "By direction, the solution came to 0.69 W/(m K) in the plane of a and b, and 0.42 along c.", "The heat capacity is 1.73 MJ/(m³ K). In displacements as large as classical thermal motion's, the cubic forces are 25% of the harmonic ones. The strongest bonds set that figure, which says little of a loosely held atom. Over all the modes, most of which carry little heat, the phonons' widths are on average 12.7% of their frequencies, and would be 5.3% without four-phonon scattering. Four-phonon collisions make 52% of the scattering of those that carry the heat.", "Half of the heat is carried by phonons below 53 cm⁻¹, and nine tenths below 185, in a spectrum that reaches 1333 and whose widest gap runs from 973 to 1259. Half is carried by free paths of over 1.5 nm, in modes that hold 3.4% of the heat capacity. Half is carried by phonons that are faster than 1.7 km/s, and half by those that live longer than 0.94 ps. These medians follow whichever modes still carry the heat, so more scattering can raise them.", "By frequency, in steps of 50 cm⁻¹ from zero, the shares of the heat are 44, 34, 7, 8, 2, 1 and 0%, with 5% above 350. By branch, counted from the lowest at each wavevector, the first 6 carry 14, 15, 16, 11, 16 and 4%, and the other 21 together 24%.", "These are the 8 modes with the largest shares of the heat on this mesh of 1,089 wavevectors, each with its number of equivalent wavevectors, its frequency, speed and lifetime, and their joint share: branch 1 at q = (0, 0, 1/3), ×2, 4 cm⁻¹, 2.2 km/s, 44 ps, 2.9%; branch 3 at q = (0, 0, 1/3), ×2, 13 cm⁻¹, 3.2 km/s, 18 ps, 2.5%; branch 2 at q = (1/11, 0, 0), ×6, 19 cm⁻¹, 2.0 km/s, 5.4 ps, 1.6%; branch 1 at q = (1/11, 0, 0), ×6, 10 cm⁻¹, 1.5 km/s, 9.0 ps, 1.6%; branch 2 at q = (1/11, 0, 1/3), ×6, 18 cm⁻¹, 1.8 km/s, 7.4 ps, 1.6%; branch 2 at q = (0, 0, 1/3), ×2, 8 cm⁻¹, 1.4 km/s, 37 ps, 1.1%; branch 5 at q = (1/11, 0, 1), ×6, 51 cm⁻¹, 4.0 km/s, 1.5 ps, 1.0%; branch 5 at q = (0, 1/11, 1), ×6, 51 cm⁻¹, 3.3 km/s, 2.2 ps, 1.0%. The modes nearest Γ also stand for the longer waves that the mesh misses, so their shares, and those of the lowest frequencies, depend on the mesh. The four-phonon rates are sampled at random, so the lifetime and share of a mode that is scattered mostly that way can be far off.", "It would be 68% higher without four-phonon scattering, the same with one isotope of each element, and the same by relaxation times, which treat every collision as resisting the flow. Tunnelling between modes gives 48% of it, or 0.29 W/(m K), which is left out of the shares of the heat above. Our own correction for the longest sound waves, which phono3py's mesh samples poorly, gives 2% of the conductivity. In grains of 100 nm, whose walls scatter every phonon, it is 0.58 W/(m K), or 97% as much. That includes 0.29 W/(m K) of tunnelling, which was calculated again with the walls' scattering added to the modes' widths. Of the heat in those grains, tunnelling aside, half is carried below 54 cm⁻¹ and nine tenths below 186, and the lowest three branches carry 43%. With tunnelling, the conductivity within such a grain is 0.68 W/(m K) along a, 0.68 along b and 0.39 along c. Tunnelling isn't calculated again for the mean values without four-phonon scattering and with one isotope of each element, but is held at 0.29 W/(m K).", "By the fitted force constants, the lowest optical mode at Γ is 38 cm⁻¹, moving the atoms mostly perpendicular to c, with 37% of its kinetic energy on Rb, 27% on Zn, 18% on Cl and 15% on O; and the lowest mode of the waves that double the cell, at q = (0, 0, 3/2), is 22 cm⁻¹, moving the atoms mostly perpendicular to c, with 46% of its kinetic energy on Zn, 22% on O, 15% on Rb and 12% on Cl. Under 40 cm⁻¹ the fit can be off by tens of cm⁻¹, and can hide a weak instability. A mode can be low because its atoms are heavy, so these shares needn't show which atom is held most loosely.", "At 600 K its phonons are strongly damped. Heat then also shifts their frequencies, which is left out, and can change the value by a third or more. The widths and the four-phonon share may be too high, and the conductivity too low, since the crystal has stiff bonds, with phonons up to 1333 cm⁻¹, and where such bonds swing, as in a molecular ion, this method can overstate four-phonon scattering.", "A separate calculation of its harmonic spectrum, by frozen waves, found no imaginary mode at its own wavevectors."]}, "run_times": {"this_property": ["Drawing of randomly displaced supercells: 1 s on 4 vCPUs (AMD EPYC).", "r²SCAN single point, 158 runs: from 10 s (27 atoms, 6 k-points) to 29 s (45 atoms, 4 k-points) on 4 vCPUs (AMD EPYC), summing to 44 min.", "r²SCAN single point, 4 runs (45 atoms, 2×2×2 k-mesh): 7 to 14 s each on 16 vCPUs (AMD EPYC), summing to 40 s.", "r²SCAN DFPT permittivity and Born charges with their ground state (9 atoms, 49 k-points, further k-points of its own for the field's response): 37 s on 4 vCPUs (AMD EPYC).", "phono3py and FourPhonon, phonon Boltzmann transport with three-phonon scattering and randomly sampled four-phonon processes, after a fit of force constants to given forces (9 atoms, 1,089 three-phonon q-points): 5.1 min on 16 vCPUs (AMD EPYC).", "Together these used 4.5 vCPU-hours."]}}